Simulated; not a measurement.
{"step": "CH3NH* → CH3* + NH*", "face": "Ir(111)", "about": "Part of a network of reactions for the thermal atomic layer deposition of Ir on itself. The slab was cut from the crystal at rev-vdW-DF2's lattice (a = 3.859 Å), and is 11.1 Å thick, with its lowest 67% of atoms held. In rev-vdW-DF2's tests of this slab with Cl, CO and an adatom, a finer k-mesh than the energies' moved an energy of adsorption by up to 0.02 eV (1.0%), a wider cell (where the site was the same) by 0.05 eV (2.3%), and more held layers by 0.06 eV (2.9%), where the percentages are of those energies' mean size.", "method": "Plane-wave PAW DFT in our DFT code. rev-vdW-DF2 made the structures and vibrations, from starts that learned potentials proposed, and r²SCAN+rVV10, optB88-vdW and RPBE are single points on those structures. optB88-vdW is close kin to rev-vdW-DF2, so their agreement shows little, and RPBE has no dispersion, so it binds large fragments too weakly. A star marks what is adsorbed. Each fragment is alone in its cell on a clean face, where a film that grows is crowded and rough. Energies are electronic, with no zero-point energy unless they say so. The slab is Ir96, with its lowest 64 atoms held, in a cell of 1.03 nm² by 27.5 Å, with a dipole correction. Its k-mesh is 2×2 shifted for structures and 3×3 shifted for energies, which are extrapolated from a Gaussian smearing of 0.2 eV. Each energy had a search for lower electronic states. rev-vdW-DF2's also tested for a magnet, and the other methods have spin only where it found one. Wavenumbers are with the slab held still, so by the reduced mass the stretch of a bond to one of its atoms is too low, by up to about half where that atom is much the lighter. Reactants and products are each at their lowest found, and apart, from runs that aren't among those timed here. Atoms count as bonded within 1.22 times the sum of their covalent radii plus 0.1 Å, and hollows of different stacking aren't told apart.", "search": "The learned potential PET-MAD began 18 scans and 40 guesses with the bonds half made, and refined the lowest, which it also tried at 24 other places. Another learned potential climbed from 32 copies of the lowest tops. DFT tried 4 of the lowest paths, and a lower one may exist. Moves between sites and conformers are taken to be faster than the step. One calculator jumped between all these structures, which is the likely cause of any warning on its trajectory's energy.", "known_errors": ["Against 15 barriers of small molecules on Ru, Rh, Ir and NiAl, derived from measurements (three are those of functionals that match molecular beams, one of them RPBE), the mean absolute error was 0.41 eV (46% of the mean size) in rev-vdW-DF2, 0.50 (55%) in r²SCAN+rVV10, 0.35 (39%) in optB88-vdW and 0.16 (18%) in RPBE. On average rev-vdW-DF2 put the 7 from the gas 0.56 eV (77%) too low, the 5 splittings on the surface 0.29 eV (31%) too low and the 3 recombinations 0.28 eV (22%) too high. In rev-vdW-DF2, 29 differences between them of over 0.2 eV (0.87 on average) were 58% off, and 86% had the right sign. So rev-vdW-DF2 missed our pass mark (0.2 eV and 25%, with differences under 50% off and 85% right in sign). RPBE met it. Trends between faces are barely tested. No measured case had a halogen, a precursor or a large ligand, or was on Mo or a silicide.", "A random 162 steps were searched again on PET-MAD alone, about three times as hard and from another seed. In rev-vdW-DF2 its top was over 0.1 eV lower (about 14% of a typical barrier) in 24, and that much higher in 11. Only 10 of the lower ones were converged saddles that lead to the products, and those were at most 0.5 eV lower.", "As a test of the program alone, VASP made r²SCAN+rVV10 single points on the same structures for 1099 steps of smaller fragments without spin. Its barriers differed from our DFT code's by a mean 0.004 eV (0.6% of their mean size), and by at most 0.03."], "outcome": "The top is a saddle that was converged on DFT's forces, with a negative curvature along its mode. DFT relaxations from its two sides gave the structures before and after it. Those could stop at 0.05 eV/Å, so either may be a shelf and no true minimum.", "top_above_the_reactants_eV": {"rev-vdW-DF2": 1.7, "r²SCAN+rVV10": 1.74, "optB88-vdW": 1.72, "RPBE": 1.79, "range": "0.09 eV, 5% of their mean size (0.04 eV without RPBE)"}, "reaction_energy_eV": {"rev-vdW-DF2": -0.28, "r²SCAN+rVV10": -0.34, "optB88-vdW": -0.27, "RPBE": -0.23, "range": "0.11 eV, 39% of their mean size (0.07 eV without RPBE)", "signs": "agree"}, "rates": {"about": "By transition-state theory, at kT/h over the highest in free energy of the top and the two sides, with no tunnelling, diffusion or count of equivalent paths. Where two fragments meet, a constant is per site, and is to be multiplied by both coverages. The adsorbate's atoms vibrate harmonically on a rigid slab, with imaginary modes and those under 50 cm⁻¹ raised to that, which understates the entropy of what is loosely bound.", "°C": [200, 300, 400], "forward": {"rev-vdW-DF2_zero_point_change_to_the_top_eV": -0.11, "rev-vdW-DF2_prefactor_over_the_top_at_300_°C_per_s": "9.6e+12", "log10_rate_constant_per_s": {"rev-vdW-DF2": [-4.0, -0.9, 1.2], "r²SCAN+rVV10": [-4.4, -1.3, 0.9], "optB88-vdW": [-4.3, -1.2, 1.0], "RPBE": [-5.0, -1.8, 0.5], "range": [1.0, 0.9, 0.7], "range_without_RPBE": [0.4, 0.4, 0.3]}}, "backward": {"rev-vdW-DF2_zero_point_change_to_the_top_eV": -0.01, "rev-vdW-DF2_prefactor_over_the_top_at_300_°C_per_s": "1.7e+12", "log10_rate_constant_per_s": {"rev-vdW-DF2": [-8.7, -5.0, -2.4], "r²SCAN+rVV10": [-9.8, -5.9, -3.2], "optB88-vdW": [-9.0, -5.3, -2.6], "RPBE": [-9.3, -5.5, -2.9], "range": [1.1, 0.9, 0.8], "range_without_RPBE": [1.1, 0.9, 0.8]}}}, "in_rev-vdW-DF2": {"apart": {"CH3NH*": "N to 2 Ir", "CH3*": "C to 1 Ir", "NH*": "N to 3 Ir"}, "along_the_path": {"before": {"eV_against_the_top_on_the_structures_mesh": -1.68, "parting_C1–N5_Å": 1.47, "bonded": "N to 2 Ir"}, "top": {"eV_against_the_top_on_the_structures_mesh": 0.0, "parting_C1–N5_Å": 1.95, "bonded": "C to 1 Ir; N to 3 Ir"}, "after": {"eV_against_the_top_on_the_structures_mesh": -1.74, "parting_C1–N5_Å": 2.67, "bonded": "C to 1 Ir; N to 3 Ir"}}, "at_the_top": {"bonds_to_the_slab_Å": {"C1–Ir(s)": [2.46], "N5–Ir(s)": [2.03, 2.04, 2.29]}, "own_bonds_Å": {"C1–H2": 1.09, "C1–H3": 1.09, "C1–H4": 1.1, "N5–H6": 1.02}, "bader_charge_e": -0.31, "bader_charges_e": {"C1": -0.05, "H2": 0.06, "H3": 0.06, "H4": 0.09, "N5": -0.87, "H6": 0.41}, "work_function_eV": {"clean": 5.75, "with_it": 4.87}, "d_band_centre_of_the_bonded_atoms_when_clean_eV": -2.13, "largest_move_of_a_slab_atom_Å": 0.1, "wavenumbers_cm-1": "579i 120 234 235 263 405 430 670 758 857 1051 1144 1378 1381 2935 3048 3125 3356", "structure_Å": "C1 0.00 0.00 2.53; H2 -0.71 0.67 3.03; H3 0.22 -0.94 3.03; H4 0.93 0.53 2.28; N5 -1.39 -0.80 1.42; H6 -1.84 -1.07 2.30; Ir(s) 0.22 0.12 0.08; Ir(s) -1.18 -2.31 0.07; Ir(s) -2.59 0.13 0.08"}}, "run_times": ["a search for a fragment's poses with the learned potential PET-MAD (102 atoms): 280 s on 16 vCPUs (AMD EPYC).", "a search for a step's saddles with the learned potential PET-MAD (102 atoms): 1,499 s on 16 vCPUs (AMD EPYC).", "rev-vdW-DF2 search for a saddle and its ends in our DFT code, with the learned potential PET-MAD choosing the steps, 2 runs (102 atoms): 652 to 1,512 s each on 16 vCPUs (AMD EPYC).", "rev-vdW-DF2 relaxation of a slab in our DFT code (96 atoms): 58 s on 16 vCPUs (AMD EPYC).", "rev-vdW-DF2 single point on a slab in our DFT code, with a search for lower electronic states, 3 runs (96 to 102 atoms): 30 to 721 s each on 16 vCPUs (AMD EPYC).", "r²SCAN+rVV10 single point on a slab in our DFT code, with a search for lower electronic states, 2 runs (96 to 102 atoms): 206 to 330 s each on 16 vCPUs (AMD EPYC).", "optB88-vdW single point on a slab in our DFT code, with a search for lower electronic states, 2 runs (96 to 102 atoms): 52 to 111 s each on 16 vCPUs (AMD EPYC).", "RPBE single point on a slab in our DFT code, with a search for lower electronic states, 2 runs (96 to 102 atoms): 39 to 90 s each on 16 vCPUs (AMD EPYC).", "searches for saddles and their ends with a learned potential, and not DFT (102 atoms): 10 s on one shared H100.", "rev-vdW-DF2 force constants of an adsorbate by finite differences in our DFT code (102 atoms): 1,123 s on 16 vCPUs (AMD EPYC)."]}